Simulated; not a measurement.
{"series": "Ions by the loss of Br from GeH₃₋ₙBrₙ, in the gas", "what_changes": "the number of H ligands that Br replaces, n", "about": "These values are gathered from the members' own records, and the series may have further members that aren't given here. A pair of members is compared in the methods that have both. The methods disagree on it if two put it in opposite orders, each by more than any stated margin, and it's otherwise too close to tell if one is within that margin. Signs are counted likewise. A percentage is null where the mean size is within the margin. Agreement between methods doesn't show that they're right.", "quantities": [{"quantity": "the threshold at 0 K of dissociative attachment, with the electron on what is lost, in eV", "methods_and_checks": ["A threshold is the least energy that an electron has to bring for the parts at rest, with no barrier or resonance calculated, and a negative one means that the step gives out energy. Single points in PySCF, in a triple-zeta basis with diffuse functions (quadruple zeta for CCSD(T)), on ωB97X-D3(BJ) structures, with a shared spin–orbit shift and, unless the value is vertical, zero-point energy. A member may never have been made. Each ion has the lowest form that any start reached. Other isomers weren't searched for, and may lie lower. Thresholds of attachment aren't checked against measurements."], "members": [{"member": "e⁻ + GeH2Br → GeH2 + Br⁻", "ωB97M-V": -0.9, "PBE0-D3(BJ)": -0.66, "r²SCAN-D4": -0.59, "B2GP-PLYP-D3(BJ)": -0.75, "CCSD(T)": -0.87}, {"member": "e⁻ + GeHBr2 → GeHBr + Br⁻", "ωB97M-V": -1.33, "PBE0-D3(BJ)": -1.1, "r²SCAN-D4": -1.05, "B2GP-PLYP-D3(BJ)": -1.19, "CCSD(T)": -1.31}, {"member": "e⁻ + GeBr3 → GeBr2 + Br⁻", "ωB97M-V": -1.85, "PBE0-D3(BJ)": -1.65, "r²SCAN-D4": -1.62, "B2GP-PLYP-D3(BJ)": -1.74, "CCSD(T)": -1.84}], "agreement": {"margin": 0.05, "all methods": {"on_each_member's_sign": {"agree": 3, "disagree": 0}, "on_each_pair's_order": {"agree": 3, "disagree": 0}}, "PBE0-D3(BJ) against ωB97M-V": {"on_each_member's_sign": {"agree": 3, "disagree": 0}, "on_each_pair's_order": {"agree": 3, "disagree": 0}, "mean_difference": 0.223, "mean_absolute_difference_as_percent_of_the_mean_size": 16.4, "mean_absolute_difference_in_changes_between_members_as_percent_of_their_mean_size": 4.2}, "r²SCAN-D4 against ωB97M-V": {"on_each_member's_sign": {"agree": 3, "disagree": 0}, "on_each_pair's_order": {"agree": 3, "disagree": 0}, "mean_difference": 0.273, "mean_absolute_difference_as_percent_of_the_mean_size": 20.1, "mean_absolute_difference_in_changes_between_members_as_percent_of_their_mean_size": 8.4}, "B2GP-PLYP-D3(BJ) against ωB97M-V": {"on_each_member's_sign": {"agree": 3, "disagree": 0}, "on_each_pair's_order": {"agree": 3, "disagree": 0}, "mean_difference": 0.133, "mean_absolute_difference_as_percent_of_the_mean_size": 9.8, "mean_absolute_difference_in_changes_between_members_as_percent_of_their_mean_size": 4.2}, "CCSD(T) against ωB97M-V": {"on_each_member's_sign": {"agree": 3, "disagree": 0}, "on_each_pair's_order": {"agree": 3, "disagree": 0}, "mean_difference": 0.02, "mean_absolute_difference_as_percent_of_the_mean_size": 1.5, "mean_absolute_difference_in_changes_between_members_as_percent_of_their_mean_size": 2.1}}}, {"quantity": "the threshold at 0 K of dissociative ionisation, in eV", "methods_and_checks": ["A threshold is the least energy that an electron has to bring for the parts at rest, with no barrier or resonance calculated, and a negative one means that the step gives out energy. Single points in PySCF, in a triple-zeta basis with diffuse functions (quadruple zeta for CCSD(T)), on ωB97X-D3(BJ) structures, with a shared spin–orbit shift and, unless the value is vertical, zero-point energy. A member may never have been made. Each ion has the lowest form that any start reached. Other isomers weren't searched for, and may lie lower. The check that follows covers only the members that are marked as within it. On 16 measured thresholds of dissociative ionisation (of halomethanes, three hydrides and three carbonyls), ωB97M-V is off by a mean of 0.25 eV (2.1%), which passes the limit of 3% that was set beforehand, as do its trends."], "members": [{"member": "e⁻ + GeH2Br → GeH2⁺ (as loosely held pieces) + Br + 2 e⁻", "note": "GeH2⁺ has 2 stretched or broken Ge–H bonds (2.19 Å) and 1 new H–H contact at a bonding distance (0.77 Å). Without the long bonds, its pieces are Ge (Hirshfeld charge +0.82) and H2 (Hirshfeld charge +0.18). So this value isn't comparable with an intact ion's.", "ωB97M-V": 11.07, "PBE0-D3(BJ)": 11.41, "r²SCAN-D4": 11.64, "B2GP-PLYP-D3(BJ)": 11.23, "CCSD(T)": 11.27}, {"member": "e⁻ + GeHBr2 → GeHBr⁺ + Br + 2 e⁻", "ωB97M-V": 11.1, "PBE0-D3(BJ)": 11.26, "r²SCAN-D4": 11.34, "B2GP-PLYP-D3(BJ)": 11.17, "CCSD(T)": 11.2}, {"member": "e⁻ + GeBr3 → GeBr2⁺ + Br + 2 e⁻", "ωB97M-V": 11.01, "PBE0-D3(BJ)": 11.15, "r²SCAN-D4": 11.21, "B2GP-PLYP-D3(BJ)": 11.08, "CCSD(T)": 11.08}], "agreement": {"margin": 0.05, "all methods": {"on_each_member's_sign": {"agree": 3, "disagree": 0}, "on_each_pair's_order": {"agree": 2, "disagree": 0, "too_close_to_tell": 1}}, "PBE0-D3(BJ) against ωB97M-V": {"on_each_member's_sign": {"agree": 3, "disagree": 0}, "on_each_pair's_order": {"agree": 2, "disagree": 0, "too_close_to_tell": 1}, "mean_difference": 0.213, "mean_absolute_difference_as_percent_of_the_mean_size": 1.9, "mean_absolute_difference_in_changes_between_members_as_percent_of_their_mean_size": 222.2}, "r²SCAN-D4 against ωB97M-V": {"on_each_member's_sign": {"agree": 3, "disagree": 0}, "on_each_pair's_order": {"agree": 2, "disagree": 0, "too_close_to_tell": 1}, "mean_difference": 0.337, "mean_absolute_difference_as_percent_of_the_mean_size": 3.0, "mean_absolute_difference_in_changes_between_members_as_percent_of_their_mean_size": 411.1}, "B2GP-PLYP-D3(BJ) against ωB97M-V": {"on_each_member's_sign": {"agree": 3, "disagree": 0}, "on_each_pair's_order": {"agree": 2, "disagree": 0, "too_close_to_tell": 1}, "mean_difference": 0.1, "mean_absolute_difference_as_percent_of_the_mean_size": 0.9, "mean_absolute_difference_in_changes_between_members_as_percent_of_their_mean_size": 100.0}, "CCSD(T) against ωB97M-V": {"on_each_member's_sign": {"agree": 3, "disagree": 0}, "on_each_pair's_order": {"agree": 2, "disagree": 0, "too_close_to_tell": 1}, "mean_difference": 0.123, "mean_absolute_difference_as_percent_of_the_mean_size": 1.1, "mean_absolute_difference_in_changes_between_members_as_percent_of_their_mean_size": 144.4}}}, {"quantity": "the threshold at 0 K of dissociative attachment, with the electron on what remains, in eV", "methods_and_checks": ["A threshold is the least energy that an electron has to bring for the parts at rest, with no barrier or resonance calculated, and a negative one means that the step gives out energy. Single points in PySCF, in a triple-zeta basis with diffuse functions (quadruple zeta for CCSD(T)), on ωB97X-D3(BJ) structures, with a shared spin–orbit shift and, unless the value is vertical, zero-point energy. A member may never have been made. Each ion has the lowest form that any start reached. Other isomers weren't searched for, and may lie lower. Thresholds of attachment aren't checked against measurements."], "members": [{"member": "e⁻ + GeH2Br → GeH2⁻ + Br", "ωB97M-V": 1.32, "PBE0-D3(BJ)": 1.45, "r²SCAN-D4": 1.44, "B2GP-PLYP-D3(BJ)": 1.46, "CCSD(T)": 1.32}, {"member": "e⁻ + GeHBr2 → GeHBr⁻ + Br", "ωB97M-V": 0.54, "PBE0-D3(BJ)": 0.72, "r²SCAN-D4": 0.75, "B2GP-PLYP-D3(BJ)": 0.69, "CCSD(T)": 0.55}, {"member": "e⁻ + GeBr3 → GeBr2⁻ + Br", "ωB97M-V": -0.24, "PBE0-D3(BJ)": -0.04, "r²SCAN-D4": 0.01, "B2GP-PLYP-D3(BJ)": -0.1, "CCSD(T)": -0.22}], "agreement": {"margin": 0.05, "all methods": {"on_each_member's_sign": {"agree": 2, "disagree": 0, "too_close_to_tell": 1}, "on_each_pair's_order": {"agree": 3, "disagree": 0}}, "PBE0-D3(BJ) against ωB97M-V": {"on_each_member's_sign": {"agree": 2, "disagree": 0, "too_close_to_tell": 1}, "on_each_pair's_order": {"agree": 3, "disagree": 0}, "mean_difference": 0.17, "mean_absolute_difference_as_percent_of_the_mean_size": 24.3, "mean_absolute_difference_in_changes_between_members_as_percent_of_their_mean_size": 4.5}, "r²SCAN-D4 against ωB97M-V": {"on_each_member's_sign": {"agree": 2, "disagree": 0, "too_close_to_tell": 1}, "on_each_pair's_order": {"agree": 3, "disagree": 0}, "mean_difference": 0.193, "mean_absolute_difference_as_percent_of_the_mean_size": 27.6, "mean_absolute_difference_in_changes_between_members_as_percent_of_their_mean_size": 8.3}, "B2GP-PLYP-D3(BJ) against ωB97M-V": {"on_each_member's_sign": {"agree": 3, "disagree": 0}, "on_each_pair's_order": {"agree": 3, "disagree": 0}, "mean_difference": 0.143, "mean_absolute_difference_as_percent_of_the_mean_size": 20.5, "mean_absolute_difference_in_changes_between_members_as_percent_of_their_mean_size": 0.6}, "CCSD(T) against ωB97M-V": {"on_each_member's_sign": {"agree": 3, "disagree": 0}, "on_each_pair's_order": {"agree": 3, "disagree": 0}, "mean_difference": 0.01, "mean_absolute_difference_as_percent_of_the_mean_size": 1.4, "mean_absolute_difference_in_changes_between_members_as_percent_of_their_mean_size": 1.3}}}]}